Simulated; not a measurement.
{"fragment": "SiF4", "formula": "SiF4", "covered_by": "F*, 12 in the cell, or 12.3 a nm²", "face": "CsCl-type RuSi(110)", "about": "Part of a network of reactions for the thermal atomic layer deposition of RuSi on itself. The slab was cut from the crystal at rev-vdW-DF2's lattice (a = 2.931 Å), and is 6.3 Å thick, with its lowest 50% of atoms held and Ru and Si outermost. In rev-vdW-DF2 it had the lowest surface energy of 8 endings of 5 low-index faces that aren't polar, each in its smallest cell, at chemical potentials midway between those of the film's equilibria with its two neighbouring solids. In rev-vdW-DF2's tests of this slab with Cl, CO and an adatom, a finer k-mesh than the energies' moved an energy of adsorption by up to 0.03 eV (1.5%), a wider cell (where the site was the same) by 0.02 eV (1.1%), and more held layers by 0.04 eV (2.2%), where the percentages are of those energies' mean size. The film is taken to be this form of the crystal, though it may grow in another, or be amorphous.", "method": "Plane-wave PAW DFT in our DFT code. rev-vdW-DF2 made the structures and vibrations, from starts that learned potentials proposed, and r²SCAN+rVV10, optB88-vdW and RPBE are single points on those structures. optB88-vdW is close kin to rev-vdW-DF2, so their agreement shows little. RPBE has no dispersion, so it binds large fragments too weakly, to the slab and to each other. A star marks what is adsorbed. Energies are electronic, with no zero-point energy unless they say so. PET-MAD ran with D3 dispersion. The slab is Ru32Si32, with its lowest 32 atoms held, in a cell of 0.97 nm² by 25 Å, with a dipole correction. Its k-mesh is 2×2 shifted for structures and 3×3 for energies, which are extrapolated from a Gaussian smearing of 0.2 eV. Each energy had a search for lower electronic states. rev-vdW-DF2's also tested for a magnet, and the other methods have spin only where it found one. In a bond or a structure the slab's atoms are marked (s) and the layer's (l), and z is from the slab's highest atom under the layer alone. Atoms count as bonded within 1.22 times the sum of their covalent radii plus 0.1 Å, and hollows of different stacking aren't told apart. Wavenumbers are with the slab held still, so by the reduced mass the stretch of a bond to one of its atoms is too low, by up to about half where that atom is much the lighter. The layer is held still too, so the stretch of a heavy atom's bond to one of its light atoms can be several times too low. The layer's copies are spectators, and whatever the equation names is added to them. Every structure has that same count, which stay whole on the slab but are arranged anew, and its energy is taken against the layer alone, as its own search arranged it, which needn't be the lowest way. What is added can squeeze the spectators into the rest of a small cell, which can cost more than on a wide face at this coverage. Only a metal atom that is added, bare or in a complex, may bond to spectators, and not if one of its ligands is their like. Any other bond to one counts as another species, and so as another step. Whether such a layer would form, or last at a process's temperature, isn't tested here.", "the_layer_alone_in_rev-vdW-DF2": {"copies_by_their_bonds": {"F to 1 Si": 10, "F to 1 Ru and 1 Si": 2}, "it_rebuilds_the_face": "It moves atoms of the slab by up to about 1.7 Å."}, "known_errors": ["Against 9 binding energies of H, O and small molecules on Ru, Rh and Ir, derived from measurements, the mean absolute error was 0.33 eV (29% of the mean size) in rev-vdW-DF2, 0.49 (43%) in r²SCAN+rVV10, 0.33 (29%) in optB88-vdW and 0.29 (25%) in RPBE. In rev-vdW-DF2, all of them were too strong. RPBE's error is mostly that of NH₃ and two alkanes, which it binds too weakly or not at all. In rev-vdW-DF2, 7 differences between them of over 0.2 eV (0.61 on average) were 25% off, and 100% had the right sign. So rev-vdW-DF2 missed our pass mark (0.2 eV and 25%, with differences under 50% off and 85% right in sign). Trends between faces are barely tested. No measured case had a halogen, a precursor or a large ligand, or was on Mo or a compound.", "That check is of clean faces. Among spectators only two values were checked, water's binding among O on Ru and CO's barrier to burning among O on Rh (with 0.44 of a layer, against the measured 0.5), and the mean absolute error was 0.18 eV (20% of the mean size) in rev-vdW-DF2, 0.33 (37%) in r²SCAN+rVV10, 0.18 (21%) in optB88-vdW and 0.27 (30%) in RPBE. These are too few for a pass.", "A lower arrangement may exist. A fragment that is no step's reactant has seldom had such a start.", "Of 161 random states and tops on covered faces, a search twice as long from another seed found one lower by over 0.1 eV for 29 (18%), by 1.12 eV at most, and only a higher one for 25. It found one for 1 of the 2 that had none.", "In 14 random cases with no spin in the narrower cells, VASP's r²SCAN+rVV10 gave the saddles' heights over their two ends within 0.008 eV of this program's on average (1.0% of their mean size), and 0.04 eV at worst."], "search": "The learned potential PET-MAD relaxed 112 starts, and then 96 changes to the lowest. The starts brought the free molecule down onto the layer or into a hole in it, or took its poses from the clean face, so a lower form may lie behind a barrier. Some were set aside, as it bonded to a spectator (9 starts); one of the slab's atoms left its site (1 start). Another learned potential relaxed the lowest again. DFT relaxed 6 of the proposed structures. The given state is from one that was taken from the path of a step.", "reaction": "SiF4(g) → SiF4*", "its_energy_eV": {"covered": {"rev-vdW-DF2": -0.36, "r²SCAN+rVV10": -0.55, "optB88-vdW": -0.51, "RPBE": 0.25, "range": "0.80 eV, 192% of their mean size (0.19 eV without RPBE)", "signs": "differ, but only by RPBE's"}, "clean": {"rev-vdW-DF2": -0.2, "r²SCAN+rVV10": -0.27, "optB88-vdW": -0.28, "RPBE": 0.1}}, "rise_from_the_clean_face_eV": {"rev-vdW-DF2": -0.16, "r²SCAN+rVV10": -0.28, "optB88-vdW": -0.23, "RPBE": 0.15, "range": "0.43 eV, 210% of their mean size (0.12 eV without RPBE)", "signs": "differ, but only by RPBE's"}, "in_rev-vdW-DF2": {"bonded": "no bond to the slab", "bonded_on_the_clean_face": "no bond to the slab", "bonds_to_the_slab_Å": "none, and the nearest contact is 2.65 Å", "own_bonds_Å": {"F1–Si2": 1.57, "Si2–F3": 1.57, "Si2–F4": 1.6, "Si2–F5": 1.57}, "bader_charge_e": -0.0, "bader_charges_e": {"F1": -0.83, "Si2": 3.32, "F3": -0.82, "F4": -0.85, "F5": -0.82}, "work_function_eV": {"the_layer_alone": 6.83, "with_it": 6.6}, "wavenumbers_cm-1": "18 35 48 53 70 111 252 261 354 362 371 745 920 988 1004", "to_the_nearest_spectators_Å": ["F4–F(l) 2.65", "Si2–F(l) 2.96", "F1–F(l) 3.13"], "structure_Å": "F1 0.00 0.00 2.28; Si2 -0.80 1.33 2.54; F3 0.01 2.33 3.42; F4 -1.13 2.01 1.14; F5 -2.17 0.99 3.23; F(l) -3.41 1.04 0.18; F(l) 1.58 1.98 0.90; F(l) 2.42 -1.35 0.84"}, "doubts": ["Some of these results are doubtful; see the notes after them."], "notes_on_the_results": {"doubts": ["SiF4*, with the layer, moves an atom of the slab by about 2.2 Å, so it doesn't simply lie on the face as that was cut.", "In rev-vdW-DF2 2 of 6 starts of SiF4* didn't stay as they were. The lowest of those moved an atom of the surface by 2.4 Å, 0.40 eV above the given state."]}, "run_times": ["a search for a fragment's layers with the learned potential PET-MAD (84 atoms): 1,757 s on 16 vCPUs (AMD EPYC).", "anneals by molecular dynamics, and relaxations with a learned potential, and not DFT (76 atoms): 115 s on one shared H100.", "relaxations with a learned potential, and not DFT, 2 runs (76 to 81 atoms): 3 s each on one shared H100.", "rev-vdW-DF2 relaxation of a slab in our DFT code, 11 runs (76 to 81 atoms): 57 to 253 s each on 16 vCPUs (AMD EPYC, Intel Xeon).", "rev-vdW-DF2 single point on a slab in our DFT code, with a search for lower electronic states, 6 runs (76 to 81 atoms): 21 to 656 s each on 16 vCPUs (AMD EPYC, Intel Xeon).", "a search for a fragment's poses with the learned potential PET-MAD (69 atoms): 775 s on 16 vCPUs (Intel Xeon).", "a search for a fragment's poses among spectators with the learned potential PET-MAD (81 atoms): 739 s on 16 vCPUs (AMD EPYC).", "r²SCAN+rVV10 single point on a slab in our DFT code, with a search for lower electronic states, 3 runs (76 to 81 atoms): 128 to 376 s each on 16 vCPUs (AMD EPYC, Intel Xeon).", "optB88-vdW single point on a slab in our DFT code, with a search for lower electronic states, 3 runs (76 to 81 atoms): 52 to 62 s each on 16 vCPUs (Intel Xeon).", "RPBE single point on a slab in our DFT code, with a search for lower electronic states, 3 runs (76 to 81 atoms): 21 to 81 s each on 16 vCPUs (AMD EPYC, Intel Xeon).", "rev-vdW-DF2 force constants of an adsorbate by finite differences in our DFT code (81 atoms): 887 s on 16 vCPUs (Intel Xeon)."]}